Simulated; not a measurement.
{"formula": "Co5(HPO4)2(PO4)2·4H2O", "space_group": "C2/c", "property": "relaxed structure and formation energy", "method": {"name": "r²SCAN+U (U = 2.3 eV on Co)", "program": "dft", "known_error": "On oxides and halides with a U in our tests, it missed measured formation enthalpies by 0.03 eV per atom and volumes by 1% on average. Its competing phases and elements may have used any of our builds. Put on one zero, their energies agreed within 0.13 meV per atom in nine of ten, but about one magnetic run in fifty ended in another state."}, "notes": ["A learned potential took the relaxation's first steps, and DFT finished it. No distortion of lower symmetry was looked for, except any that an order of spins or orbitals brings, so the crystal may be unstable against one.", "The hull is built from a list of measured and predicted phases of these elements, in the same method. Most of those were relaxed by a learned potential and then loosely by DFT, which in a few left the potential's cell as it was.", "The energies of the metals with a U, and of O₂, F₂ and Cl₂, each have a shift that is fitted to measured formation enthalpies.", "The formation energy leaves out zero-point energy, which matters with so much hydrogen.", "A label such as Co1 counts that element's sites, in the structure's order.", "The formation energy is relative to Co's fitted energy, H₂ molecules, black P (measured enthalpies usually start from red P or else from white P, which lies higher) and O₂'s fitted energy.", "Our list of phases has no other structure of this formula, so none was compared.", "In our tests on oxides, the gap in r²SCAN with a U missed measured ones by 0.5 eV on average, and was about as often too wide as too narrow.", "r²SCAN+U can choose the wrong magnetic order, or give one to a crystal that really has none."], "caution": "Some of these results are doubtful; see the notes after them.", "structure": {"cell": {"a": 17.268, "b": 8.925, "c": 9.293, "beta": 96.52}, "sites": [["Co", "4e", 0, 0.1007, 0.25], ["Co", "8f", 0.1751, 0.0232, 0.8697], ["Co", "8f", 0.1843, 0.4145, 0.8136], ["H", "8f", 0.0237, 0.2788, 0.0156], ["H", "8f", 0.0364, 0.4387, 0.8567], ["H", "8f", 0.067, 0.4121, 0.2809], ["H", "8f", 0.2018, 0.3726, 0.5229], ["H", "8f", 0.2357, 0.1493, 0.5905], ["P", "8f", 0.083, 0.1789, 0.592], ["P", "8f", 0.1611, 0.2598, 0.1286], ["O", "8f", 0.0103, 0.2855, 0.5809], ["O", "8f", 0.0743, 0.2656, 0.1605], ["O", "8f", 0.0781, 0.0657, 0.7134], ["O", "8f", 0.0805, 0.4943, 0.3494], ["O", "8f", 0.0836, 0.1044, 0.4433], ["O", "8f", 0.1563, 0.2739, 0.6334], ["O", "8f", 0.1643, 0.2334, 0.9646], ["O", "8f", 0.2024, 0.1299, 0.2159], ["O", "8f", 0.2033, 0.406, 0.1744], ["O", "8f", 0.2407, 0.4251, 0.469]], "relaxed_in": "r²SCAN+U (U = 2.3 eV on Co)", "before_relaxation": {"source": "a calculated one from the Materials Project", "space_group": "C2/c", "cell": {"a": 17.435, "b": 8.999, "c": 9.412, "beta": 96.71}, "sites": [["Co", "4e", 0, 0.097, 0.25], ["Co", "8f", 0.1748, 0.0232, 0.8697], ["Co", "8f", 0.1852, 0.4138, 0.812], ["H", "8f", 0.0241, 0.2783, 0.02], ["H", "8f", 0.0377, 0.4342, 0.855], ["H", "8f", 0.0679, 0.4154, 0.2763], ["H", "8f", 0.2018, 0.3742, 0.5223], ["H", "8f", 0.2347, 0.1473, 0.5893], ["P", "8f", 0.0832, 0.1796, 0.5893], ["P", "8f", 0.1611, 0.2594, 0.1286], ["O", "8f", 0.0111, 0.2874, 0.5763], ["O", "8f", 0.0744, 0.2666, 0.1603], ["O", "8f", 0.0779, 0.0682, 0.7116], ["O", "8f", 0.0816, 0.499, 0.3438], ["O", "8f", 0.0832, 0.1025, 0.4422], ["O", "8f", 0.157, 0.2736, 0.6298], ["O", "8f", 0.1645, 0.232, 0.9655], ["O", "8f", 0.2021, 0.1292, 0.2166], ["O", "8f", 0.2036, 0.4052, 0.1745], ["O", "8f", 0.2409, 0.4274, 0.469]]}}, "values": {"formation_energy_eV_per_atom": -1.719, "energy_above_hull_meV_per_atom": 0, "band_gap_eV": 3.69, "gap_is_direct": false, "least_direct_gap_eV": 3.72, "density_g_per_cm3": 3.49, "volume_Å3_per_atom": 9.12, "magnetic_order": "ferrimagnetic", "kind_of_order_is_decided_in_this_method": true, "net_moment_μB_per_formula_unit": 3.0, "dimensions_of_bonding": 3, "is_polar": false, "nearest_neighbours_Å": {"H–O": 0.98, "P–O": 1.52, "Co–O": 2.03}, "neighbours": {"Co1 and Co2": "6 O at 2.06 to 2.27 Å", "Co3": "6 O at 2.03 to 2.19 Å [CoO₆ octahedron, angles 80 to 104°]", "H1, H2, H3 and H4": "1 O at 0.98 to 1.02 Å, facing 1 O at 1.52 to 1.73 Å (O–H···O 155 to 179°)", "H5": "1 O at 0.98 Å, facing 1 O at 1.84 Å (O–H···O 154°)", "P1 and P2": "4 O at 1.52 to 1.57 Å", "O1": "1 H at 1.02 Å and 1 P at 1.57 Å", "O2": "1 H at 1.52 Å (bonded to another atom), 1 P at 1.56 Å and 1 Co at 2.18 Å (P–O–Co 132°)", "O3, O5, O7, O8 and O9": "1 P at 1.52 to 1.55 Å and 2 Co at 2.05 to 2.27 Å", "O4": "2 H at 0.98 Å (112° apart) and 1 Co at 2.03 Å", "O6": "1 P at 1.54 Å and 1 Co at 2.10 Å (P–O–Co 130°)", "O10": "2 H at 0.98 and 1.00 Å (108° apart) and 2 Co at 2.15 and 2.18 Å (Co–O–Co 114°)"}, "shortest_distances_of_other_pairs_Å": {"Co–Co": 3.27}, "lowest_mixture_of_other_formulas": [{"formula": "Co3(PO4)2·4H2O", "space_group": "P2_1/c", "share_of_atoms": 0.534, "formation_energy_eV_per_atom": -1.602, "structure_is_by_analogy": true}, {"formula": "Co2P2O7·2H2O", "space_group": "P2_1/c", "share_of_atoms": 0.291, "formation_energy_eV_per_atom": -1.783, "structure_is_from": "the Materials Project"}, {"formula": "Co7(HPO4)4(PO4)2", "space_group": "P-1", "share_of_atoms": 0.175, "formation_energy_eV_per_atom": -1.964, "structure_is_from": "the Materials Project"}], "energy_above_that_mixture_meV_per_atom": -1}, "notes_on_the_results": {"notes": ["Through its 6 O, Co1 shares edges with 2 Co, and corners with 6 P. Through its 6 O, Co2 shares edges with 2 Co, and corners with 2 Co (Co–O–Co 111 to 114°) and 5 P. Through its 6 O, Co3 shares an edge with 1 Co, and corners with 2 Co (Co–O–Co 111 to 114°) and 4 P. Through its 4 O, P1 shares corners with 5 Co. Through its 4 O, P2 shares corners with 7 Co.", "The relaxed crystal is itself among the listed phases, one from the Materials Project, and the Materials Project or the COD lists a sample in its space group.", "Occupations of the d shells' natural orbitals, out of 1 for each spin, with U = 2.3 eV on Co: Co1, majority 1.00 × 5 and minority 1.00 × 2, 0.10, 0.08, 0.03; Co2, majority 1.00 × 5 and minority 1.00, 0.99, 0.10, 0.08, 0.03; Co3, majority 1.00 × 4, 0.99 and minority 1.00 × 2, 0.11, 0.09, 0.03.", "The electrons with a U may settle in several states, and this is the lowest that a search found in this cell.", "The band gap runs from the top of the valence bands at a point near k = (0, 0.4, 0) in the minority spin to the bottom of the conduction bands at Γ in the other. At their nearest, the two edges' k-points lie 0.28 Å⁻¹ apart. The least direct gap within one spin lies at the zone-boundary point k = (1, 0, 0). Here k is in the reciprocal axes of the conventional cell."]}, "run_times": {"relaxation_and_ground_state": ["The learned potential PET-OMat, first guess at the structure, which DFT may not use (78 atoms): 12 s on 4 vCPUs (Intel Xeon).", "r²SCAN+U single point, 89 runs: from 12 s (78 atoms, 15 k-points, light settings) to 4.5 min (78 atoms, 72 k-points, spin-polarised) on 16 vCPUs (AMD EPYC), summing to 69 min.", "r²SCAN+U search for the lowest filling of the orbitals, 2 runs (78 atoms, 6 k-points, spin-polarised, light settings): 82 s to 10 min each on 16 vCPUs (AMD EPYC).", "r²SCAN+U relaxation (78 atoms, 18 k-points, spin-polarised, 7 steps): 74 s on 16 vCPUs (AMD EPYC).", "r²SCAN+U single point with band energies, 2 runs (78 atoms, 72 k-points, spin-polarised): 85 s (bands at 31 k-points) and 2.3 min (bands at 58 k-points) on 16 vCPUs (AMD EPYC).", "Together these used 23 vCPU-hours."]}}